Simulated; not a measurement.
{"material": "amorphous Al₄₀Hf₃₀Si₃₀ oxide", "nominal_atomic_percent": {"Al": 14.29, "Hf": 10.71, "O": 64.29, "Si": 10.71}, "how_its_cells_were_made": "The learned potential PET-MAD-S 1.6 cooled 6 melts of about 98 atoms (starting temperature 4100 to 4500 K) at 90 to 99 K/ps, with its pressure corrected to DFT's, to 45% of their starting temperature, and then to 300 K in a few ps. VASP, in r²SCAN+rVV10 without spin, then relaxed each glass's atoms and volume at 0 K. Springs kept the hot anions from pairing. So fast a quench leaves more disorder than a real glass has, and the composition may really crystallise or unmix.", "cell": "Number 2 of 6. One cell's values scatter about the glass's.", "atoms_in_the_cell": {"Al": 14, "Hf": 10, "O": 63, "Si": 11}, "structure": {"method": "A learned potential's quench, last relaxed in r²SCAN+rVV10 by our DFT code.", "cubic_cell_side_angstrom": 10.875, "positions_angstrom": {"Al": [[3.21, 6.55, 4.83], [8.94, 3.57, 9.26], [7.46, 1.03, 9.27], [9.18, 9.16, 8.93], [6.37, 3.53, 2.09], [9.78, 1.48, 6.81], [7.21, 6.91, 2.02], [10.38, 6.63, 2.07], [4.85, 0.24, 4.83], [9.44, 3.77, 2.76], [0.91, 1.85, 2.4], [10.47, 3.97, 6.47], [8.63, 8.12, 6.47], [8.74, 6.1, 4.65]], "Hf": [[8.52, 1.69, 1.03], [0.6, 4.05, 0.08], [3.78, 2.64, 0.5], [0.42, 0.87, 10.4], [6.13, 8.58, 4.15], [2.53, 6.48, 10.7], [9.5, 0.22, 3.69], [7.22, 10.68, 6.54], [1.68, 1.38, 5.31], [6.31, 10.55, 1.48]], "O": [[4.36, 3.15, 2.38], [0.32, 0.34, 6.88], [3.21, 5.18, 3.71], [0.58, 0.65, 3.69], [4.09, 9.94, 8.72], [4.3, 3.19, 5.0], [1.78, 5.98, 9.0], [10.5, 0.79, 1.38], [10.11, 10.41, 9.66], [8.8, 0.7, 5.49], [10.77, 2.52, 5.59], [5.99, 0.64, 8.43], [2.1, 2.7, 3.69], [7.64, 6.59, 6.33], [3.17, 0.3, 4.84], [1.62, 7.14, 4.43], [8.47, 0.84, 7.88], [8.16, 10.68, 2.32], [10.06, 2.56, 10.5], [9.68, 5.0, 10.22], [0.75, 6.07, 0.93], [10.56, 8.11, 2.97], [2.0, 1.78, 0.99], [9.84, 3.01, 7.82], [0.91, 4.97, 6.78], [2.47, 8.36, 10.19], [8.05, 4.81, 8.32], [7.7, 2.56, 10.0], [7.77, 9.13, 7.79], [6.15, 5.5, 1.79], [7.07, 6.03, 10.36], [5.44, 10.43, 3.31], [5.47, 3.81, 0.15], [9.16, 2.09, 3.16], [5.55, 9.82, 5.78], [9.13, 7.58, 9.62], [8.94, 4.64, 5.75], [9.89, 7.26, 5.34], [7.61, 0.07, 10.72], [6.43, 8.48, 1.94], [10.11, 8.77, 7.41], [0.47, 9.35, 5.24], [1.81, 9.13, 7.66], [8.16, 3.72, 1.55], [2.64, 4.29, 0.24], [4.6, 7.51, 4.38], [6.43, 4.03, 6.4], [3.18, 6.3, 6.57], [0.15, 3.47, 1.95], [2.48, 1.85, 7.05], [2.01, 10.86, 9.69], [6.67, 3.62, 3.85], [8.81, 6.73, 1.17], [4.82, 0.47, 0.09], [7.96, 9.2, 5.2], [6.06, 1.46, 5.48], [3.86, 1.94, 9.27], [9.75, 5.42, 3.3], [3.18, 4.14, 8.03], [7.5, 6.93, 3.73], [4.49, 6.33, 10.7], [6.54, 1.74, 1.71], [1.36, 2.7, 9.39]], "Si": [[2.65, 2.67, 8.38], [8.67, 6.31, 10.41], [3.46, 3.63, 3.68], [5.74, 5.41, 0.19], [2.55, 9.5, 9.07], [0.28, 7.92, 4.47], [5.93, 3.09, 5.16], [4.65, 0.44, 9.33], [2.27, 5.41, 7.52], [0.5, 9.61, 6.86], [7.66, 5.01, 6.82]]}}, "density": {"method": "The volume that VASP's r²SCAN+rVV10 gave after the learned potential's quench.", "known_error": "It was 4% from the measured density (root mean square) in 45 oxide glasses and dense films.", "g_per_cm3": 4.49}, "thermal_conductivity": {"method": "Calculated by the harmonic theory of Allen and Feldman, in r²SCAN+rVV10 without spin, by our plane-wave PAW DFT code. That relaxed the cell's atoms again at its volume, to 0.003 eV/Å, and found its force constants by perturbation theory, at 500 eV and Γ. They were interpolated to 4×4×4 wavevectors, with the long-ranged forces of the Born charges. A mode's diffusivity sums its couplings to the others by the heat flux, and we gave that sum's delta function a Gaussian's standard deviation of 1.4 meV, which is four spacings of the lower half of the modes. The modes have Bose–Einstein statistics, and the structure is frozen at every temperature. Anharmonicity, the long free paths of sound waves, any electrons' heat and a film's interfaces are left out.", "known_error": "It usually reads low, and it failed its check on films. For about 55 bulk oxide glasses at room temperature, it gave a median 0.8 of the measured value, and 0.65 to 1.1 for eight in ten. About a quarter of those were measured as diffusivities, which we multiplied by our own heat capacities. For 19 oxide and nitride films the median was 0.8 too, but that range was 0.5 to 1.6, and it predicted the changes between one laboratory's films no better than assuming none. In–Zn and In–Ga–Zn oxides read 0.45 to 0.75, and no oxide of Hf or Zr could be checked. Other temperatures are nearly unchecked, and the cold values can be much lower still, as Si₃N₄'s was at 100 K.", "at_300_k_w_per_m_k": 0.723, "along_x_y_and_z_at_300_k_w_per_m_k": [0.707, 0.724, 0.739], "by_temperature_w_per_m_k": {"100 K": 0.338, "150 K": 0.48, "200 K": 0.586, "250 K": 0.664, "300 K": 0.723, "400 K": 0.802, "500 K": 0.849, "600 K": 0.879}}, "dielectric_response": {"method": "Perturbation theory in r²SCAN+rVV10 by our DFT code, on a shifted 2×2×2 mesh, with the ions' part from the harmonic modes at Γ. One soft mode can dominate that part in a cell.", "known_error": "These weren't themselves checked against measurements. In 356 oxide cells both constants were a median 2% above those of a method in VASP, whose static constant erred by about 25% against measured oxides. That one was 1.6 to 1.8 times too high for five of nine films with much La or Zr, and only 0.4 to 0.6 of the four highest measured constants, those of Nb₂O₅, SrTa₂O₆, LaLuO₃ and a bismuth borate.", "electronic_dielectric_constant": 2.87, "static_dielectric_constant": 8.99, "mean_born_charges_e": {"Al": 2.8, "Hf": 4.44, "O": -1.91, "Si": 3.33}}, "run_times": ["r²SCAN+rVV10 relaxation, perturbation theory with a field and Allen–Feldman sums in our DFT code (98 atoms): 549 s on 16 vCPUs (AMD EPYC)."]}